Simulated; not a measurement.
{"formula": "Y5Ga2Sn", "space_group": "I4/mcm", "property": "plasma frequency and Fermi velocity", "method": {"name": "r²SCAN", "program": "The DFT code and BoltzTraP2 26.3.1", "known_error": "In our tests on 28 metals, its plasma frequencies missed the measured ones by 13% in the median and were mostly too high, most of all in the magnets Fe and FeSn, at 1.7 and 2.6 times the measured."}, "notes": ["BoltzTraP2 interpolated the bands from 330 irreducible k-points. The sums over the Fermi surface are at 300 K, without spin–orbit coupling. The plasma frequency is Drude's, unscreened. All electrons are taken to have one mean free path λ, which isn't calculated. Correlations that make electrons heavier are left out.", "These are the figures of the magnetic order that is given, and can change much with that order."], "caution": "The crystal's structure or ground state is in some doubt; see the notes after the results.", "values": {"plasma_frequency_eV": 1.69, "rms_fermi_velocity_1e5_m_per_s": 2.22, "resistivity_times_mean_free_path_1e-16_ohm_m2": 41.6, "lowest_plasma_frequency_eV": 1.67, "highest_plasma_frequency_eV": 1.72, "resistivity_times_mean_free_path_along_best_axis_1e-16_ohm_m2": 39.6, "resistivity_times_mean_free_path_along_worst_axis_1e-16_ohm_m2": 42.6, "spin_polarisation_of_current_percent": 12}, "structure": {"cell": {"a": 7.867, "c": 13.812}, "sites": [["Y", "4c", 0, 0, 0], ["Y", "16l", 0.163, 0.663, 0.1428], ["Ga", "8h", 0.3701, 0.8701, 0], ["Sn", "4a", 0, 0, 0.25]], "relaxed_in": "r²SCAN", "starting_structure": "a calculated one from the Open Quantum Materials Database"}, "ground_state": {"method": "r²SCAN", "program": "dft", "energy_above_hull_meV_per_atom": 0, "magnetic_order": "ferromagnetic", "kind_of_order_is_decided_in_this_method": false}, "notes_on_the_results": {"notes": ["The plasma frequency is 1.67 eV in the ab plane and 1.72 along c, with a root mean square of 1.69.", "The resistivity times λ is 42.6 × 10⁻¹⁶ Ω m² in the ab plane and 39.6 along c, with a harmonic mean of 41.6.", "The mean plasma frequency is 1.26 eV for the majority spin and 1.12 eV for the minority spin, which add in squares. In these sums the two spins have 0.35 and 0.25 states per eV and atom, with root-mean-square velocities of 2.17 and 2.28 × 10⁵ m/s. With one relaxation time, the current's spin polarisation is 12%, in favour of the majority spin.", "The remaining notes are on the crystal's structure and ground state.", "The magnetic order is undecided, since the lowest states are too close to rank with confidence. DFT often gives a metal weak moments that the real one lacks, so this one's may not be real."]}, "run_times": {"this_property": ["r²SCAN single point with band energies, 7 runs (16 atoms, 200 k-points, spin-polarised): from 34 s (bands at 27 k-points) to 2.2 min (bands at 320 k-points) on 16 vCPUs (AMD EPYC), summing to 9.9 min.", "BoltzTraP2, band interpolation and Boltzmann transport, 4 runs (16 atoms): from 4 s (22 bands, 148 irreducible k-points) to 6 s (22 bands, 330 irreducible k-points) on 4 vCPUs (AMD EPYC), summing to 20 s.", "Together these used 2.7 vCPU-hours."]}}